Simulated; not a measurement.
{"formula": "InP", "space_group": "F-43m", "property": "point defect", "of": {"defect": "interstitial Cu"}, "method": {"name": "r²SCAN+rVV10 supercell at one k-point, searched from several starting structures in PBEsol, corrected for its size, and set against HSE06's band edges, with the energies of the states that are stable or nearly so from a larger supercell of 128 atoms", "program": "VASP 6.6.1, with our DFT code for the band edges and the permittivity, and pydefect 0.10.1 for the correction", "known_error": "Twenty-nine levels of Ti to Cu, nearly all in tetrahedral semiconductors, were 0.2 eV from measured ones on average, but both in gaps of over 3.5 eV were 0.8 too high; formation energies were 0.5 eV off for Schottky and Frenkel pairs, nearly all in halides, and a like calculation of neutral oxygen vacancies was 0.8 eV off; those tests had no larger supercell."}, "notes": ["Charges from +3 to −1 were calculated, in a supercell of 54 atoms whose images lie 12.5 Å apart. There, at one mean-value k-point, away from Γ, VASP relaxed 14 defect structures with PBEsol, and then, with r²SCAN+rVV10, the best at each charge that the defect held. A relaxation stops, often at its first step in the second functional, once it is predicted to gain under 4 meV more in the first or 8 meV in the second, and that gain is counted. One that runs out of steps may have up to 50 meV left. The size correction (after Kumagai and Oba) uses a static permittivity of 12.5.", "Where Cu has a partly filled d or f shell, its levels are less sure, since r²SCAN misplaces such a shell.", "Only its likeliest places were calculated, so a lower one may have been missed. Only the nearest neighbours are listed, so longer bonds may be left out."], "caution": "Some of these results are doubtful; see the notes after them.", "structure": {"cell": {"a": 5.886}, "sites": [["In", "4a", 0, 0, 0], ["P", "4c", 0.25, 0.25, 0.25]], "relaxed_in": "r²SCAN+rVV10", "starting_structure": "a measured one from the Crystallography Open Database"}, "values": {"host_band_gap_eV": 1.42, "stable_charges": [1, 0], "transition_levels": [{"charges": "+1/0", "above_valence_band_eV": 1.41, "below_conduction_band_eV": 0.01, "kind": "shallow donor"}], "formation_energy_with_fermi_level_at_valence_band_top_eV": {"+1": 0.32, "0": 1.72}, "formation_energy_with_fermi_level_in_mid_gap_eV": 1.02, "growth_for_these_energies": {"favours_the_defect": "most", "chemical_potentials_from_elements_at_0_K_eV": {"Cu": 0.0}, "in_equilibrium_with": ["elemental Cu"]}}, "ground_state": {"method": "r²SCAN+rVV10", "program": "our DFT code", "energy_above_hull_meV_per_atom": 0, "magnetic_order": "none"}, "notes_on_the_results": {"notes": ["Aligned by the mean electrostatic potential, HSE06's valence-band top lies 0.23 eV below r²SCAN+rVV10's, and its conduction-band bottom 0.12 eV above r²SCAN+rVV10's, whose gap is 1.06 eV with the supercell's settings. Unless it is said below, a deep level stays put while those edges move, so its depth changes by that edge's shift.", "With r²SCAN+rVV10, VASP also relaxed the states that are stable or nearly so in a larger supercell, of 128 atoms whose images lie 16.6 Å apart, and corrected them likewise. That changed their energies by +0.01 eV at +1. The results include those changes, while the structures and any other state's energy are the first cell's. Counting from the valence-band top, the first cell alone gave (+1/0) shallow, under 0.01 eV from the conduction-band bottom by a hydrogen-like model.", "The level (+1/0) is shallow: no deeper state of its electron was found by a search that began in PBEsol, and a hydrogen-like model with a calculated band mass of 0.097 free-electron masses binds it by under 0.01 eV.", "At a charge of +1, it has 3 P at 2.37 Å and 3 In at 2.76 Å.", "With the Fermi level at the valence-band top, the formation energy is 4.41 eV at a charge of −1. By these runs that charge is never stable, and in a larger cell the defect may not keep it.", "The functionals r²SCAN+rVV10, HSE06 and DD-RSH-CAM agree that this defect can turn positive (a donor level), and that it is stable at a charge of +1 and 0. A level counts here however deep it is, and needn't dope the crystal. The one level that can be compared is (+1/0): r²SCAN+rVV10, HSE06 and DD-RSH-CAM make it shallow by the same hydrogen-like model, and differ by 1% of the gap. These results aren't independent: each hybrid starts from r²SCAN+rVV10's structures and spins and tries no other charge, and r²SCAN+rVV10 takes HSE06's band edges.", "Across a series of dopants between the atoms in this crystal, r²SCAN+rVV10, HSE06 and DD-RSH-CAM agree on the trend of the levels that all three give as values. Among 13 dopants, 31 pairs of those levels have the same charges and lie at least 5% of the gap apart in some functional, and all three put 31 of these pairs in the same order. That leaves out any level that one of them doesn't settle, on which they may agree less. On whether a dopant can turn positive, negative, both or neither anywhere in the gap, they agree for 12 of the 13 whose stable charges all three give.", "The remaining notes are on the crystal's structure and ground state.", "At its size, the gap in r²SCAN+rVV10 is typically 20 to 40% too narrow, by our tests, and can be under half the real one."]}, "run_times": {"this_property": ["Our DFT code, r²SCAN single point, 2 runs (2 atoms): 2 s (6×6×6 k-mesh) and 3 s (9×9×9 k-mesh) on 4 vCPUs (Intel Xeon).", "Our DFT code, r²SCAN single point with band energies, 3 runs (2 atoms): from 4 s (7×7×7 k-mesh, bands at 4 k-points) to 7 s (6×6×6 k-mesh, bands at 45 k-points) on 4 vCPUs, summing to 17 s.", "Our DFT code, HSE06 single point with band energies (2 atoms, 7×7×7 k-mesh, bands at 2 k-points): 11 s on 16 vCPUs (AMD EPYC).", "Our DFT code, r²SCAN DFPT Γ-point phonons, permittivity and Born charges with their ground state (2 atoms, 432 k-points, 2,000-point k-mesh for the density and further k-points of its own for the field's response): 14 s on 4 vCPUs (AMD EPYC).", "pydefect, finite-size charge corrections, 18 runs: 2 to 3 s each on 4 vCPUs, summing to 40 s.", "Its runs, timed or not, include those on the perfect crystal, and any on an element, but not those behind its hull of competing phases."]}}